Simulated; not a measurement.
{"series": "Cd in place of Zn at the dislocations of ZnS", "what_changes": "the dislocation", "about": "These values are gathered from the members' own records, and the series may have further members that aren't given here. A pair of members is compared in the methods that have both. The methods disagree on it if two put it in opposite orders, each by more than any stated margin, and it's otherwise too close to tell if one is within that margin. Signs are counted likewise. A percentage is null where the mean size is within the margin. Agreement between methods doesn't show that they're right.", "quantities": [{"quantity": "the binding energy at the best place found, with the Fermi level at mid-gap unless a note says otherwise, in eV (positive for attraction)", "methods_and_checks": ["Plane-wave PAW DFT, on periodic arrays of dislocations 1 to 4 nm apart. r²SCAN relaxed the structures, and the other methods are single points. This kind of calculation missed its small check against measurements. In Si, r²SCAN binds neutral O 44% and neutral B 90% more strongly than measured, and neutral Au 53% more weakly, though measurements average over sites. A weaker check of sites, mostly against images of nitride alloys, passed with 9 of 10: in eight cases in GaN, AlN and diamond (four from one experiment) r²SCAN puts the solute on the observed side of the core, as its size alone would, and in GaN it picks the dislocation that gathers more Al, but not the one that gathers more Mg. Binding energies in other hosts, and the charge levels, are unchecked."], "members": [{"member": "30° Shockley partial (S core)", "note": "Its record lists doubts.", "r²SCAN": 0.24, "HSE06": 0.22, "dielectric-dependent r²SCAN hybrid": 0.23}, {"member": "30° Shockley partial (Zn core)", "r²SCAN": 0.14, "HSE06": 0.13, "dielectric-dependent r²SCAN hybrid": 0.14}, {"member": "perfect screw dislocation (shuffle set)", "r²SCAN": 0.41, "HSE06": 0.37, "dielectric-dependent r²SCAN hybrid": 0.4}], "agreement": {"margin": 0.03, "all methods": {"on_each_member's_sign": {"agree": 3, "disagree": 0}, "on_each_pair's_order": {"agree": 3, "disagree": 0}}, "HSE06 against r²SCAN": {"on_each_member's_sign": {"agree": 3, "disagree": 0}, "on_each_pair's_order": {"agree": 3, "disagree": 0}, "mean_difference": -0.0233, "mean_absolute_difference_as_percent_of_the_mean_size": 8.9, "mean_absolute_difference_in_changes_between_members_as_percent_of_their_mean_size": 11.1}, "dielectric-dependent r²SCAN hybrid against r²SCAN": {"on_each_member's_sign": {"agree": 3, "disagree": 0}, "on_each_pair's_order": {"agree": 3, "disagree": 0}, "mean_difference": -0.00667, "mean_absolute_difference_as_percent_of_the_mean_size": 2.5, "mean_absolute_difference_in_changes_between_members_as_percent_of_their_mean_size": 3.7}}}]}